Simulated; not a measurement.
{"formula": "Ba3As2P4O16", "space_group": "C2/c", "property": "point defect", "of": {"defect": "Sn on As's site"}, "method": {"name": "HSE06 supercell at one k-point, with the atoms held where r²SCAN left them after a search in PBEsol, and corrected for its size", "program": "VASP 6.6.1, with our DFT code for the band gap and the permittivities, and pydefect 0.10.1 for the correction"}, "notes": ["Charges from +1 to −1 were calculated, in a supercell of 100 atoms whose images lie 11.2 Å apart. There, at one mean-value k-point, away from Γ, VASP relaxed nine defect structures with PBEsol, and then, with r²SCAN, the best at each charge that the defect held. A relaxation stops, often at its first step in the second functional, once it is predicted to gain under 4 meV more in the first or 8 meV in the second, and that gain is counted. One that runs out of steps may have up to 50 meV left. The size correction (after Kumagai and Oba) uses a static permittivity of 7.0 to 10.0 by axis.", "Only the nearest neighbours are listed, so longer bonds may be left out.", "The remaining notes are on the crystal's structure and ground state.", "The gap in r²SCAN is typically 20 to 30% too narrow, by our tests."], "caution": "Some of these results are doubtful; see the notes after them.", "structure": {"cell": {"a": 20.761, "b": 8.51, "c": 8.934, "beta": 107.73}, "sites": [["Ba", "4e", 0, 0.0321, 0.25], ["Ba", "8f", 0.2125, 0.0695, 0.7742], ["As", "8f", 0.0946, 0.4818, 0.6779], ["P", "8f", 0.1185, 0.2011, 0.0099], ["P", "8f", 0.1413, 0.3057, 0.4436], ["O", "8f", 0.0657, 0.2972, 0.3834], ["O", "8f", 0.0838, 0.07, 0.072], ["O", "8f", 0.0844, 0.3641, 0.0389], ["O", "8f", 0.1027, 0.1924, 0.8319], ["O", "8f", 0.163, 0.381, 0.6169], ["O", "8f", 0.1647, 0.4337, 0.339], ["O", "8f", 0.1823, 0.1588, 0.4561], ["O", "8f", 0.1945, 0.2054, 0.0928]], "relaxed_in": "r²SCAN", "starting_structure": "a guess, made by putting other elements into another crystal's structure, and relaxing or resizing it with learned potentials"}, "values": {"host_band_gap_eV": 6.17, "stable_charges": [1, -1], "further_charges_may_be_stable": true, "transition_levels": [{"charges": "+1/-1", "above_valence_band_eV": 2.37, "below_conduction_band_eV": 3.8}]}, "ground_state": {"method": "r²SCAN", "program": "our DFT code", "energy_above_hull_meV_per_atom": 0, "magnetic_order": "none"}, "notes_on_the_results": {"notes": ["VASP then ran HSE06 on three of the defect's structures and on the perfect cell, with the atoms held. Those are the states that were stable in r²SCAN or might become so, and the hybrid hasn't tested any other charge. The valence-band top is the perfect cell's highest level, moved by r²SCAN's step from its k-point to the true top, and the gap of 6.2 eV is HSE06's by our DFT code.", "As the Fermi level rises through the gap, the defect's charge goes from +1 to −1. (+1/−1) lies 2.37 eV above the valence-band top and 3.80 eV below the conduction-band bottom. It takes more than one electron at once, but there the charge 0 lies 0.09 eV higher, so near that a negative U isn't shown.", "Counting from the valence-band top, the study from r²SCAN's energies, in the same gap, has (+1/−1) at 2.33 eV.", "At a charge of −1, it has 3 O at 2.09 to 2.28 Å, where As had 3 O at 1.77 to 1.88 Å, and lies 0.4 Å off the site. At a charge of +1, it has 5 O at 1.97 to 2.15 Å, where As had 3 O at 1.77 to 1.88 Å, and one O atom has moved 0.9 Å towards the defect's site.", "HSE06 often makes so wide a gap too narrow, by a few tenths of an eV or, in the widest, by over 2 eV, so levels may lie further from one edge or both than is given, and one just inside the true gap may be missed."], "on_the_method": {"known_error": "Twenty donors' levels were 0.13 eV from measured ones on average, but the eight deeper than 0.1 eV were 0.3 off and the worst 1.2."}}, "run_times": {"this_property": ["Our DFT code, r²SCAN single point (50 atoms, 15 k-points): 16 s on 16 vCPUs (Intel Xeon).", "Our DFT code, HSE06 single point with band energies (50 atoms, 9 k-points, bands at 3 k-points): 8.6 min on 16 vCPUs (Intel Xeon).", "Our DFT code, r²SCAN single point with band energies (50 atoms, 36 k-points, bands at 4 k-points): 11 s on 16 vCPUs (AMD EPYC).", "Our DFT code, r²SCAN DFPT Γ-point phonons, permittivity and Born charges with their ground state (50 atoms, 15 k-points, further k-points of its own for the field's response): 4.7 min on 16 vCPUs (Intel Xeon).", "pydefect, finite-size charge corrections, 10 runs: 2 to 4 s each on 4 vCPUs (AMD EPYC), summing to 28 s.", "Its runs, timed or not, include those on the perfect crystal, and the semilocal search for the defect's structures."]}}